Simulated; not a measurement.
{"material": "amorphous Zr₅₇Ta₂₇Al₁₆ oxide", "nominal_atomic_percent": {"Al": 5.24, "O": 67.27, "Ta": 8.84, "Zr": 18.66}, "how_its_cells_were_made": "The learned potential PET-MAD-S 1.6 cooled 6 melts of about 100 atoms (starting temperature 4000 to 4300 K) at 89 to 96 K/ps, with its pressure corrected to DFT's, to 45% of their starting temperature, and then to 300 K in a few ps. VASP, in r²SCAN+rVV10 without spin, then relaxed each glass's atoms and volume at 0 K. Springs kept the hot anions from pairing. So fast a quench leaves more disorder than a real glass has, and the composition may really crystallise or unmix.", "cell": "Number 1 of 6. One cell's values scatter about the glass's.", "atoms_in_the_cell": {"Al": 5, "O": 68, "Ta": 9, "Zr": 19}, "structure": {"method": "A learned potential's quench, last relaxed in r²SCAN+rVV10 by our DFT code.", "cubic_cell_side_angstrom": 10.944, "positions_angstrom": {"Al": [[3.36, 8.59, 1.44], [7.96, 1.19, 6.96], [7.16, 5.15, 6.4], [1.14, 5.33, 9.57], [4.92, 2.13, 10.76]], "O": [[3.75, 6.91, 1.0], [4.68, 8.61, 4.78], [2.23, 6.56, 6.81], [2.78, 5.38, 8.95], [8.22, 4.15, 5.34], [1.49, 6.35, 3.73], [5.74, 4.22, 6.08], [0.7, 3.85, 4.16], [8.66, 3.67, 10.13], [8.7, 8.47, 1.83], [4.16, 9.97, 0.56], [4.45, 2.62, 4.2], [7.15, 7.22, 10.06], [7.72, 5.06, 8.07], [2.31, 8.86, 5.76], [10.77, 6.83, 1.36], [5.38, 8.5, 2.09], [9.78, 5.95, 6.72], [2.49, 0.79, 8.21], [7.15, 6.44, 3.01], [8.66, 8.58, 7.84], [5.21, 5.36, 9.09], [10.93, 1.14, 8.02], [1.75, 0.33, 3.87], [10.35, 5.3, 9.43], [9.81, 0.3, 2.85], [7.45, 10.63, 2.59], [8.77, 2.56, 7.86], [2.41, 3.56, 2.41], [4.76, 6.77, 6.45], [3.48, 3.12, 7.64], [10.94, 8.76, 6.93], [4.4, 6.11, 3.58], [0.86, 9.69, 9.13], [3.66, 3.29, 10.94], [8.76, 1.32, 0.46], [2.53, 8.86, 3.02], [9.24, 0.11, 6.31], [6.45, 1.67, 7.79], [5.98, 9.1, 7.78], [1.88, 0.87, 0.15], [9.56, 6.75, 4.23], [3.08, 4.75, 5.34], [9.77, 4.81, 2.85], [4.55, 0.82, 9.64], [5.56, 1.38, 1.21], [4.4, 0.15, 6.14], [6.25, 3.07, 10.16], [7.53, 9.12, 5.22], [7.35, 1.37, 5.22], [1.74, 5.12, 0.32], [10.89, 3.27, 1.24], [2.05, 8.8, 0.26], [1.18, 3.34, 9.33], [5.69, 5.28, 0.82], [10.85, 9.84, 1.24], [1.95, 2.15, 5.8], [10.12, 9.28, 4.49], [0.0, 3.75, 6.88], [7.31, 6.85, 6.05], [4.78, 10.85, 3.28], [8.36, 5.44, 0.91], [9.4, 9.44, 10.24], [8.18, 0.12, 8.63], [7.49, 3.12, 2.77], [3.23, 8.95, 8.48], [1.0, 7.15, 9.2], [7.1, 10.12, 0.18]], "Ta": [[1.75, 8.23, 7.64], [5.96, 8.26, 6.12], [9.55, 4.37, 8.09], [5.45, 6.63, 2.22], [1.38, 2.27, 7.67], [2.64, 3.23, 4.38], [8.92, 10.42, 1.17], [5.68, 10.55, 1.7], [8.95, 6.69, 2.34]], "Zr": [[4.49, 1.37, 7.65], [3.42, 10.33, 4.63], [3.0, 7.04, 4.87], [10.07, 10.22, 8.16], [0.59, 9.9, 3.18], [3.96, 5.1, 7.33], [3.85, 5.31, 10.67], [2.79, 10.42, 9.93], [9.25, 7.92, 5.97], [8.9, 3.47, 1.37], [7.05, 5.23, 10.11], [0.89, 5.09, 2.31], [7.35, 9.02, 9.33], [8.56, 10.71, 4.4], [7.77, 1.91, 9.59], [10.12, 4.82, 5.0], [1.7, 2.76, 0.4], [0.2, 8.29, 10.78], [6.44, 2.99, 4.45]]}}, "density": {"method": "The volume that VASP's r²SCAN+rVV10 gave after the learned potential's quench.", "known_error": "It was 4% from the measured density (root mean square) in 45 oxide glasses and dense films.", "g_per_cm3": 5.81}, "thermal_conductivity": {"method": "Calculated by the harmonic theory of Allen and Feldman, in r²SCAN+rVV10 without spin, by our plane-wave PAW DFT code. That relaxed the cell's atoms again at its volume, to 0.003 eV/Å, and found its force constants by perturbation theory, at 500 eV and Γ. They were interpolated to 4×4×4 wavevectors, with the long-ranged forces of the Born charges. A mode's diffusivity sums its couplings to the others by the heat flux, and we gave that sum's delta function a Gaussian's standard deviation of 1.1 meV, which is four spacings of the lower half of the modes. The modes have Bose–Einstein statistics, and the structure is frozen at every temperature. Anharmonicity, the long free paths of sound waves, any electrons' heat and a film's interfaces are left out.", "known_error": "It usually reads low, and it failed its check on films. For about 55 bulk oxide glasses at room temperature, it gave a median 0.8 of the measured value, and 0.65 to 1.1 for eight in ten. About a quarter of those were measured as diffusivities, which we multiplied by our own heat capacities. For 19 oxide and nitride films the median was 0.8 too, but that range was 0.5 to 1.6, and it predicted the changes between one laboratory's films no better than assuming none. In–Zn and In–Ga–Zn oxides read 0.45 to 0.75, and no oxide of Hf or Zr could be checked. Other temperatures are nearly unchecked, and the cold values can be much lower still, as Si₃N₄'s was at 100 K.", "at_300_k_w_per_m_k": 0.876, "along_x_y_and_z_at_300_k_w_per_m_k": [0.929, 0.802, 0.896], "by_temperature_w_per_m_k": {"100 K": 0.419, "150 K": 0.592, "200 K": 0.719, "250 K": 0.81, "300 K": 0.876, "400 K": 0.96, "500 K": 1.01, "600 K": 1.04}}, "dielectric_response": {"method": "Perturbation theory in r²SCAN+rVV10 by our DFT code, on a shifted 2×2×2 mesh, with the ions' part from the harmonic modes at Γ. One soft mode can dominate that part in a cell.", "known_error": "These weren't themselves checked against measurements. In 356 oxide cells both constants were a median 2% above those of a method in VASP, whose static constant erred by about 25% against measured oxides. That one was 1.6 to 1.8 times too high for five of nine films with much La or Zr, and only 0.4 to 0.6 of the four highest measured constants, those of Nb₂O₅, SrTa₂O₆, LaLuO₃ and a bismuth borate.", "electronic_dielectric_constant": 4.27, "static_dielectric_constant": 18.1, "mean_born_charges_e": {"Al": 3.03, "O": -2.46, "Ta": 5.91, "Zr": 5.19}}, "run_times": ["r²SCAN+rVV10 relaxation, perturbation theory with a field and Allen–Feldman sums in our DFT code (101 atoms): 605 s on 16 vCPUs (AMD EPYC)."]}